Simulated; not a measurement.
{"formula": "Ca3Zn8", "space_group": "Immm", "property": "orbital make-up of the electronic states", "method": {"name": "r²SCAN, with Löwdin's projections of the states", "program": "our DFT code", "known_error": "In our tests on 61 crystals, our DFT code and VASP agreed within 0.05 eV on a centre and 1 point on a share nine times in ten, but another choice of orbitals often changes a share by 10 to 60% of itself, and typically moves a centre by 0.1 eV, or by 0.3 for an early metal's d and 0.7 for a metal's p."}, "notes": ["Our DFT code projects the states on free atoms' orbitals, made orthogonal by Löwdin's method, and our own script averages over energy, so counts and shares are approximate.", "A shell's centre is the mean energy of the middle 80% of its filled states, over all its element's atoms, and its marks are the means around their 10% and 90% points. Its count includes its share of the bonds, so a formally empty shell has one too.", "In our tests against measurement (in arXiv:1505.05245 and arXiv:2007.11150), r²SCAN put the d states of Zn and Cd 1.6 to 3.2 eV too high.", "Energies are from the Fermi level, and states are counted down to −17 eV. A shell may have gaps between its marks, so its centre is a mean and needn't be a level. Weight in a distant band can pull a mark far out, and the centre too.", "Densities of states are of both spins, and are converged to about 5%, except beside narrow peaks and in dips. Those at the Fermi level are averaged over about 0.1 eV, so beside a steep edge they take in its tail.", "The empty d shell of Ca is projected on for the shares, and not for the counts.", "The d shell of Ca is wide enough to take in part of the neighbours' states, so its weight at the Fermi level can be too high."], "caution": "Some of these results are doubtful; see the notes after them.", "structure": {"cell": {"a": 3.945, "b": 4.295, "c": 26.316}, "sites": [["Ca", "2a", 0, 0, 0], ["Ca", "4j", 0.5, 0, 0.3515], ["Zn", "4i", 0, 0, 0.2528], ["Zn", "4i", 0, 0, 0.4515], ["Zn", "4j", 0.5, 0, 0.0974], ["Zn", "4j", 0.5, 0, 0.1927]], "relaxed_in": "r²SCAN", "starting_structure": "a calculated one from the Alexandria database"}, "values": {"filled_shells": {"Zn 3d": {"electrons_per_atom": 10.0, "centre_eV": -7.43, "lower_mark_eV": -7.9, "upper_mark_eV": -7.0}}, "states_at_the_fermi_level_per_eV_per_atom": 0.51, "mean_states_per_eV_per_atom_in_ranges_from_the_fermi_level": {"−1.5 to 0 eV": 0.42, "−0.3 to 0 eV": 0.51, "0 to 0.3 eV": 0.51, "0 to 1.5 eV": 0.44}, "shares_at_the_fermi_level_percent": {"Ca 3d": 37, "Zn 3d": 1, "the rest": 62}, "states_at_the_fermi_level_per_eV_per_atom_of_its_element": {"Ca 3d": 0.7, "Zn 3d": 0.007}}, "ground_state": {"method": "r²SCAN", "program": "our DFT code", "energy_above_hull_meV_per_atom": 30, "magnetic_order": "none"}, "notes_on_the_results": {"notes": ["Within 1.5 eV of the Fermi level the density of states, per eV and atom and averaged over about 0.1 eV, is highest (0.52) at +0.05 eV. Within 1.5 eV of the Fermi level it is lowest (0.32) at the lower end of that range.", "The rest of the states lies in shells that aren't named, such as most elements' outer s, or in no orbital, as between the atoms. At the Fermi level it is so large that the named shells are a poor description. Most metals' empty p shells aren't projected on, so their neighbours' counts and shares take in part of that weight."]}, "run_times": {"this_property": ["Our DFT code, r²SCAN single point with density of states, 2 runs (11 atoms, 9×9×9 k-mesh, 17×17×17 k-mesh for the density of states): 60 to 70 s each on 16 vCPUs (AMD EPYC).", "Of these, the runs added for the analysis of the shells (methods run: r²SCAN) used 16 vCPU-minutes.", "Of these, the runs added for the analysis of the Fermi level (methods run: r²SCAN) used 19 vCPU-minutes.", "A calculation may also rest on runs that weren't added for it."]}}